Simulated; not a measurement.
{"formula": "Rh2ZnGa", "space_group": "P4/mmm", "property": "orbital make-up of the electronic states", "method": {"name": "r²SCAN, with Löwdin's projections of the states", "program": "our DFT code", "known_error": "In our tests on 61 crystals, our DFT code and VASP agreed within 0.05 eV on a centre and 1 point on a share nine times in ten, but another choice of orbitals often changes a share by 10 to 60% of itself, and typically moves a centre by 0.1 eV, or by 0.3 for an early metal's d and 0.7 for a metal's p."}, "notes": ["Our DFT code projects the states on free atoms' orbitals, made orthogonal by Löwdin's method, and our own script averages over energy, so counts and shares are approximate.", "A shell's centre is the mean energy of the middle 80% of its filled states, over all its element's atoms, and its marks are the means around their 10% and 90% points. Its count includes its share of the bonds, so a formally empty shell has one too.", "In our tests against measurement (in arXiv:1505.05245 and arXiv:2007.11150), r²SCAN put the d states of Zn and Cd 1.6 to 3.2 eV too high.", "Energies are from the Fermi level, and states are counted down to −12 eV, or −17 for Zn 3d, Ga 4s and Ga 4p. A shell may have gaps between its marks, so its centre is a mean and needn't be a level. Weight in a distant band can pull a mark far out, and the centre too.", "Densities of states are of both spins, and are converged to about 5%, except beside narrow peaks and in dips. Those at the Fermi level are averaged over about 0.1 eV, so beside a steep edge they take in its tail.", "The rest of the states lies in shells that aren't named, such as most elements' outer s, or in no orbital, as between the atoms. Most metals' empty p shells aren't projected on, so their neighbours' counts and shares take in part of that weight."], "values": {"filled_shells": {"Rh 4d": {"electrons_per_atom": 8.6, "centre_eV": -2.4, "lower_mark_eV": -5.1, "upper_mark_eV": -0.9}, "Zn 3d": {"electrons_per_atom": 10.0, "centre_eV": -6.98, "lower_mark_eV": -7.3, "upper_mark_eV": -6.0}, "Ga 4s": {"electrons_per_atom": 1.0, "centre_eV": -7.56, "lower_mark_eV": -9.7, "upper_mark_eV": -4.0}, "Ga 4p": {"electrons_per_atom": 2.2, "centre_eV": -4.21, "lower_mark_eV": -7.9, "upper_mark_eV": -1.2}}, "states_at_the_fermi_level_per_eV_per_atom": 0.27, "mean_states_per_eV_per_atom_in_ranges_from_the_fermi_level": {"−1.5 to 0 eV": 0.98, "−0.3 to 0 eV": 0.3, "0 to 0.3 eV": 0.26, "0 to 1.5 eV": 0.27}, "shares_at_the_fermi_level_percent": {"Rh 4d": 75, "Ga 4p": 10, "Ga 4s": 1, "Zn 3d": 1, "the rest": 12}, "states_at_the_fermi_level_per_eV_per_atom_of_its_element": {"Rh 4d": 0.4, "Zn 3d": 0.012, "Ga 4s": 0.015, "Ga 4p": 0.11}}, "structure": {"cell": {"a": 2.988, "c": 5.984}, "sites": [["Rh", "2g", 0, 0, 0.2552], ["Zn", "1c", 0.5, 0.5, 0], ["Ga", "1d", 0.5, 0.5, 0.5]], "relaxed_in": "r²SCAN", "starting_structure": "a calculated one from the Open Quantum Materials Database"}, "ground_state": {"method": "r²SCAN", "program": "our DFT code", "energy_above_hull_meV_per_atom": 13, "magnetic_order": "none"}, "notes_on_the_results": {"notes": ["Within 1.5 eV of the Fermi level the density of states, per eV and atom and averaged over about 0.1 eV, is highest (1.67) at −1.05 eV. It stays above half of that from −2.53 to −0.68 eV, which reaches beyond those 1.5 eV. Within 1.5 eV of the Fermi level it is lowest (0.14) at +0.55 eV.", "The remaining notes are on the crystal's structure and ground state.", "The crystal lies 13 meV per atom above another structure of this formula, one from the Materials Project in space group Fm-3m."]}, "run_times": {"this_property": ["Our DFT code, r²SCAN single point with density of states (4 atoms, 864 k-points, 5,324-point k-mesh for the density of states): 21 s on 4 vCPUs (AMD EPYC)."]}}